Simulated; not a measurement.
{"formula": "YNi4B", "space_group": "P6/mmm", "property": "phonon-limited electrical resistivity", "method": {"name": "Harmonic phonons and their coupling to the electrons by linear response in r²SCAN, without spin–orbit coupling, and then the Boltzmann equation, whose result our own script scales to the converged plasma energy", "program": "dft", "known_error": "In our tests it gave 0.35 to 1.6 times the measured resistivities of 37 compounds, and typically 0.85 times."}, "notes": ["The mesh of phonons stands for a supercell 14 Å wide. The electrons' smearing of 0.4 eV, with which the phonons were calculated, can hide a weak charge-density wave. For the sums over the Fermi surface, the phonons and their coupling were interpolated onto a much denser mesh.", "The resistivity that is given without an axis is the inverse of the conductivity's mean over directions, the mean free path is a mean too, and the plasma energy a root mean square.", "In our tests on 20 superconductors, λ in r²SCAN was typically 1.5 times the value inferred from experiment."], "caution": "Some of these results are doubtful; see the notes after them.", "structure": {"cell": {"a": 4.946, "c": 6.882}, "sites": [["Y", "1a", 0, 0, 0], ["Y", "1b", 0, 0, 0.5], ["Ni", "2c", "1/3", "2/3", 0], ["Ni", "6i", 0.5, 0, 0.2918], ["B", "2d", "1/3", "2/3", 0.5]], "relaxed_in": "r²SCAN", "starting_structure": "a calculated one from the Materials Project"}, "values": {"resistivity_300K_microohm_cm": 18, "resistivity_by_axis_300K_microohm_cm": {"a": 30, "c": 10}, "resistivity_rise_300K_percent_per_K": 0.38, "resistivity_77K_microohm_cm": 2.6, "resistivity_of_8nm_wire_along_best_of_three_axes_300K_microohm_cm": 15, "current_weighted_mean_free_path_300K_nm": 9.5, "drude_lifetime_300K_fs": 20, "electronic_thermal_conductivity_by_wiedemann_franz_300K_W_per_m_K": 40, "plasma_energy_eV": 3.6, "plasma_energy_by_axis_eV": {"a": 2.8, "c": 4.8}, "root_mean_square_fermi_speed_1e6_m_per_s": 0.41, "states_of_both_spins_at_fermi_level_per_eV_per_atom": 0.36, "electron_phonon_coupling_lambda": 0.23, "transport_electron_phonon_coupling": 0.22, "phonon_energy_below_which_half_of_the_transport_coupling_lies_meV": 17, "phonon_energy_below_which_half_of_the_resistivity_at_77K_lies_meV": 15}, "ground_state": {"method": "r²SCAN", "program": "dft", "energy_above_hull_meV_per_atom": 0, "magnetic_order": "none"}, "notes_on_the_results": {"notes": ["In μΩ cm, the resistivity is 1207 times the transport coupling, λ_tr, over the square of the plasma energy in eV, times 0.93 for how fully 300 K excites the phonons, and times 0.96 for the rest: the current favours the states that scatter least, and the bands change within kT of the Fermi level. The rise with temperature and the value at 77 K are by Ziman's formula, which at 77 K lay 10 to 80% above the full Boltzmann equation in our tests.", "The wire is a square one along c, the best of three directions at right angles, whose walls scatter every electron diffusely. Wires in other directions may differ: in our two tests on cubic metals, they gave up to 7% more in NiAl, and about twice as much in ReO₃.", "The mean free path isn't scaled to the converged plasma energy, and its convergence with the mesh for the Fermi surface wasn't checked. With an eighth of the points on the mesh for the Fermi surface, the resistivity comes out within 1%, and the wire's differs by 1%. The full mesh's density of states is within 3% of the converged one. The phonons' own mesh wasn't refined. At q = (0.5, 0, 0) and q = (0.5, 0, 0.5) in the reciprocal axes of the cell that is given, where a distortion would double the primitive cell, the phonons are merely interpolated, so an instability there could be missed."]}, "run_times": {"this_property": ["r²SCAN single point, 2 runs (12 atoms): 12 s (100 k-points) and 16 s (700 k-points) on 4 vCPUs (Intel Xeon).", "r²SCAN relaxation (12 atoms, 384 k-points, 2 steps): 8 s on 16 vCPUs (AMD EPYC).", "r²SCAN DFPT electron–phonon coupling with its ground state, Boltzmann resistivity and Eliashberg equations (12 atoms, 144 k-points, 18-point q-mesh, 3,888-point fine k- and q-mesh): 16 min on 60 vCPUs (Intel Xeon).", "Together these used 16 vCPU-hours."]}}